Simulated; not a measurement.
{"formula": "Sc3ZnO", "space_group": "C2/m", "property": "optical response and colour of a metal", "method": {"name": "r²SCAN", "program": "dft", "known_error": "In our tests on 21 metals, its reflectance near 633 nm missed the measured one by 4 percentage points in the median, but by 19 to 28 in copper, TiN and AuAl₂, and in an earlier test by 38 in VN."}, "notes": ["The spectrum is that of independent particles, without local fields or spin–orbit coupling. The free electrons' damping isn't calculated, but taken as 0.1 eV. The transitions between bands are smeared by 0.1 eV, and their lifetimes, which would smooth peaks and dips, are left out.", "A reflectance is a flat surface's at normal incidence, and the colour is that of its mirror reflection in daylight. They and ε are means over polarisations. The film is free-standing and has that mean ε, and the sunlight is AM1.5G. The sphere is far smaller than the wavelength, and a value for a range is a mean over photon energy.", "The lowest plasmon is taken as the first energy at which ε₁ rises through zero with an ε₂ under 2, or under 5 if that zero is sharp. The strongest peak of energy loss can lie far higher. Over 8 eV ε₁ often grazes zero, so the plasmon can be many eV wide, and another zero could have counted. Its energy hasn't been tested against measurement."], "values": {"unscreened_plasma_energy_of_free_electrons_eV": 2.23, "least_unscreened_plasma_energy_over_polarisations_eV": 1.4, "polarisation_of_plasmon_and_onset": "in the direction in which the crystal conducts best", "lowest_plasmon_eV": 13.33, "interband_onset_eV": null, "reflectance_percent": {"450 nm": 43, "550 nm": 51, "633 nm": 52, "650 nm": 53}, "permittivity_at_633_nm": {"ε1": -2.0, "ε2": 14}, "interband_ε2": {"0.5 eV": 59, "0.75 eV": 47, "1 eV": 35, "1.25 eV": 25, "1.5 eV": 18, "2 eV": 13, "3 eV": 8.2, "5 eV": 4.5}, "plasmonic_quality_−ε1/ε2_at_633_nm": 0.14, "colour_CIELAB": {"L*": 76, "a*": 0, "b*": 8, "C*": 8}, "sunlight_absorbed_by_an_opaque_piece_percent": 45, "daylight_through_a_10_nm_film_percent": 35, "width_of_hyperbolic_range_eV": 0.0, "absorption_of_a_small_sphere_in_water_um2_per_um3": {"400 to 700 nm": 24, "700 to 1350 nm": 6.4}, "mean_interband_ε2_from_800_to_2500_nm": 35}, "structure": {"cell": {"a": 11.262, "b": 4.62, "c": 7.216, "beta": 108.86}, "sites": [["Sc", "4i", 0.2096, 0, 0.3576], ["Sc", "4i", 0.2106, 0, 0.8526], ["Sc", "4i", 0.4978, 0, 0.7433], ["Zn", "2a", 0, 0, 0], ["Zn", "2c", 0, 0, 0.5], ["O", "4i", 0.3058, 0, 0.6523]], "relaxed_in": "r²SCAN", "starting_structure": "a calculated one from the Alexandria database"}, "ground_state": {"method": "r²SCAN", "program": "dft", "energy_above_hull_meV_per_atom": 104, "magnetic_order": "none"}, "notes_on_the_results": {"notes": ["The free electrons' plasma energy is 2.23 eV (2.8 at 54° from a, 2.3 at 35° from c and 1.4 along b). The plasmon is given for light polarised in the direction in which the crystal conducts best. That polarisation's ε₁ first rises through zero at 0.48 eV, but with an ε₂ of 84 that is too damped to count as a plasmon. The lowest zero that is sharp, or has little loss, is the plasmon at 13.33 eV.", "Up to 8 eV, the mean ε₂ of the transitions between bands has a local peak of 4.9 at 6.0 eV. For light polarised in the direction in which the crystal conducts best, the ε₂ of the transitions between bands is already over 1 at 0.3 eV, the lowest energy that is looked at, so no onset is given. A clear window, in which it stays under 1 just above the plasmon, is looked for only where the plasmon lies under 5 eV.", "At 633 nm, by axis, ε is −6.9 + 11i at 39° from a, −1.3 + 12i at 20° from c and 2.3 + 17i along b. Depending on the polarisation, the reflectance runs from 48 to 60%, a contrast of 12 points.", "The absorption of a small sphere of it in water has no strong, clear peak between 0.5 and 5 eV, but rises to 89 μm² per μm³ by 5 eV. The sphere's plasmon needs ε₁ near −3.5 and a small ε₂.", "From 0.3 eV, the lowest energy that is looked at, to 2.27 eV, ε₁ is negative for one polarisation and positive for another, and that is the widest of several such stretches. But to count as hyperbolic it has to be larger in size than ε₂ in both, and no such range is 0.05 eV wide. Within that stretch it comes nearest at 0.68 eV, where ε is −18 + 57i at 34° from c and 23 + 36i along b.", "The remaining notes are on the crystal's structure and ground state.", "The crystal lies 104 meV per atom above another structure of this formula, one from OQMD in space group Pm-3m."]}, "run_times": {"this_property": ["r²SCAN single point with independent-particle optics (10 atoms, 392 k-points, 196-point k-mesh for the optics, 135 bands, k·p interpolation between the k-points): 31 s on 16 vCPUs (AMD EPYC)."]}}